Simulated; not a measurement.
{"formula": "CoPtB", "space_group": "Fdd2", "property": "relaxed structure and formation energy", "method": {"name": "r²SCAN", "program": "our DFT code", "known_error": "On magnetic metals in our tests, it missed measured formation enthalpies by 0.08 eV per atom and volumes by 2% on average. Its competing phases and elements may have used any of our builds. Put on one zero, their energies agreed within 0.13 meV per atom in nine of ten, but about one magnetic run in fifty ended in another state."}, "notes": ["A learned potential took the relaxation's first steps, and DFT finished it. No distortion of lower symmetry was looked for, except any that an order of spins or orbitals brings, so the crystal may be unstable against one.", "The values with spin–orbit coupling rest on a further run, with no atom moved and the spins started along c. All the others leave it out. In our tests on six compounds, our DFT code and VASP differed by 0.01 eV per atom on average in the coupling's effect on the formation energy.", "The hull is built from a list of measured and predicted phases of these elements, in the same method. Most of those were relaxed by a learned potential and then loosely by DFT, which in a few left the potential's cell as it was.", "In our tests the cohesive energies of 22 transition metals missed by 0.4 eV per atom on average, and a compound carries its elements' errors in proportion.", "The states at the Fermi level are averaged over about 0.1 eV.", "Our list of phases has no other structure of this formula, so none was compared.", "r²SCAN puts the magnetic metals Cr, Fe and Co too low in energy beside many of their compounds, so one that has been made can seem unstable, most of all where that element is among its competing phases. In our tests, the formation energies of CoSb, Co₂P, Zr₂Co, HfCo₂, FeGe, FeSi and Cr₃Si lay about 0.1 to 0.2 eV per atom above measured ones, but those of Pt's alloys with Cr or Fe (CrPt₃, FePt, FePt₃ and Fe₃Pt) lay about as far below.", "r²SCAN can give a metal moments that are too large, or that the real one lacks, and can choose the wrong order."], "values": {"formation_energy_eV_per_atom": -0.142, "energy_above_hull_meV_per_atom": 111, "cohesive_energy_eV_per_atom": 5.68, "band_gap_eV": 0.0, "states_at_fermi_level_per_eV_per_atom": 0.51, "unenhanced_sommerfeld_coefficient_mJ_per_K2_per_mol_of_atoms": 1.21, "density_g_per_cm3": 13.36, "volume_Å3_per_atom": 10.97, "magnetic_order": "ferromagnetic", "kind_of_order_is_decided_in_this_method": true, "net_moment_μB_per_formula_unit": 0.75, "formation_energy_with_spin_orbit_eV_per_atom": -0.131, "band_gap_with_spin_orbit_eV": 0.0, "states_at_fermi_level_with_spin_orbit_per_eV_per_atom": 0.49, "dimensions_of_bonding": 3, "is_polar": true, "nearest_neighbours_Å": {"Co–B": 2.03, "Pt–B": 2.17}, "neighbours": {"Co": "4 B at 2.03 to 2.13 Å, 3 Co (1 at 2.50 and 2 at 2.63 Å) and 4 Pt at 2.61 to 2.77 Å", "Pt": "3 B (1 at 2.17, 1 at 2.20 and 1 at 2.29 Å), 4 Co at 2.61 to 2.77 Å and 3 Pt (2 at 2.63 and 1 at 2.74 Å)", "B": "4 Co at 2.03 to 2.13 Å and 3 Pt (1 at 2.17, 1 at 2.20 and 1 at 2.29 Å)"}, "lowest_mixture_of_other_formulas": [{"formula": "Pt2B", "space_group": "Pnnm", "share_of_atoms": 0.429, "formation_energy_eV_per_atom": -0.285, "structure_is_by_analogy": true}, {"formula": "CoB", "space_group": "Pnma", "share_of_atoms": 0.381, "formation_energy_eV_per_atom": -0.287, "structure_is_from": "the Materials Project"}, {"formula": "Co3Pt", "space_group": "P6_3/mmc", "share_of_atoms": 0.191, "formation_energy_eV_per_atom": -0.117, "structure_is_from": "the Materials Project"}], "energy_above_that_mixture_meV_per_atom": 111}, "structure": {"cell": {"a": 8.4, "b": 9.861, "c": 6.357}, "sites": [["Co", "16b", 0.0189, 0.1257, 0], ["Pt", "16b", 0.0705, 0.1255, 0.5747], ["B", "16b", 0.0607, 0.2303, 0.2741]], "relaxed_in": "r²SCAN", "before_relaxation": {"source": "a guess, made by putting other elements into a structure that a learned potential had relaxed, and scaling its cell", "space_group": "Fdd2", "cell": {"a": 8.242, "b": 9.889, "c": 6.406}, "sites": [["Co", "16b", 0.0201, 0.1294, 0], ["Pt", "16b", 0.0705, 0.1201, 0.5695], ["B", "16b", 0.0483, 0.2299, 0.2757]]}}, "notes_on_the_results": {"notes": ["The formation energy is relative to ferromagnetic fcc Co (lower in r²SCAN than its usual form), fcc Pt and α-rhombohedral B."]}, "run_times": {"relaxation_and_ground_state": ["The learned potential PET-OMat, first guess at the structure, which DFT may not use (12 atoms): 9 s on 4 vCPUs (AMD EPYC).", "Our DFT code, r²SCAN single point, 2 runs (12 atoms): 17 s (72 k-points, spin-polarised) and 19 s (360 k-points, light settings) on 4 vCPUs (AMD EPYC).", "Our DFT code, r²SCAN single point, 16 runs (spin-polarised): from 12 s (12 atoms, 360 k-points, light settings) to 2.3 min (48 atoms, 180 k-points) on 16 vCPUs (AMD EPYC), summing to 11 min.", "Our DFT code, r²SCAN relaxation, 3 runs (spin-polarised): from 27 s (12 atoms, 7×7×7 k-mesh, 6 steps) to 3.0 min (48 atoms, 72 k-points, 5 steps) on 16 vCPUs (AMD EPYC), summing to 4.5 min.", "Our DFT code, r²SCAN single point with band energies (12 atoms, 720 k-points, bands at 264 k-points, spin-polarised): 45 s on 16 vCPUs (AMD EPYC).", "Our DFT code, r²SCAN single point with density of states (12 atoms, 189 k-points, 1,512-point k-mesh for the density of states, spin-polarised): 24 s on 16 vCPUs (AMD EPYC).", "Our DFT code, r²SCAN+SOC single point with density of states (12 atoms, 189 k-points, 1,512-point k-mesh for the density of states): 82 s on 16 vCPUs (AMD EPYC).", "Together these used 4.9 vCPU-hours."]}}